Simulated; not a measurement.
{"material": "amorphous Al₅₃Y₄₇ oxynitride with 35% N", "nominal_atomic_percent": {"Al": 23.28, "N": 19.63, "O": 36.45, "Y": 20.64}, "how_its_cells_were_made": "The learned potential PET-MAD-S 1.6 cooled 6 melts of about 99 atoms (starting temperature 3500 to 3900 K) at 78 to 86 K/ps, with its pressure corrected to DFT's, to 45% of their starting temperature, and then to 300 K in a few ps. VASP, in r²SCAN+rVV10 without spin, then relaxed each glass's atoms and volume at 0 K. Springs kept the hot anions from pairing. So fast a quench leaves more disorder than a real glass has, and the composition may really crystallise or unmix.", "cell": "Number 4 of 6. One cell's values scatter about the glass's.", "atoms_in_the_cell": {"Al": 23, "N": 20, "O": 36, "Y": 21}, "structure": {"method": "A learned potential's quench, last relaxed in r²SCAN+rVV10 by our DFT code.", "cubic_cell_side_angstrom": 10.956, "positions_angstrom": {"Al": [[3.92, 3.22, 8.22], [4.4, 6.04, 7.05], [1.28, 2.49, 6.68], [4.7, 8.26, 9.41], [6.83, 3.26, 4.39], [1.09, 3.55, 4.22], [1.53, 4.95, 9.96], [2.67, 10.8, 1.75], [5.2, 0.07, 7.61], [5.04, 1.64, 10.45], [7.85, 6.87, 9.95], [8.35, 1.19, 0.1], [0.75, 0.37, 4.09], [8.72, 0.26, 2.99], [3.34, 10.19, 4.51], [9.35, 3.21, 2.94], [2.92, 5.29, 4.56], [2.18, 7.68, 0.34], [9.54, 3.46, 6.05], [8.23, 9.16, 7.37], [5.58, 6.32, 4.49], [6.54, 3.84, 6.82], [1.05, 5.68, 6.78]], "N": [[5.54, 7.18, 6.14], [5.23, 4.55, 7.82], [8.63, 2.94, 4.55], [1.57, 9.77, 4.75], [0.19, 3.3, 2.7], [8.86, 1.74, 1.82], [4.12, 6.0, 3.44], [6.9, 10.4, 7.21], [4.51, 1.52, 8.7], [8.26, 8.35, 5.56], [6.58, 0.87, 0.12], [0.2, 4.1, 10.88], [7.64, 5.06, 10.01], [6.19, 2.33, 5.88], [2.79, 6.05, 6.18], [0.37, 4.04, 5.98], [2.28, 8.96, 1.68], [4.19, 10.69, 6.03], [8.54, 7.65, 8.43], [0.55, 5.66, 8.56]], "O": [[1.31, 1.77, 5.01], [2.95, 3.57, 4.02], [0.81, 0.24, 10.59], [0.47, 7.37, 6.38], [9.14, 10.59, 10.51], [9.84, 9.92, 7.3], [5.79, 2.99, 2.96], [4.36, 9.75, 8.64], [2.18, 5.89, 0.59], [5.88, 9.55, 1.7], [8.78, 9.71, 2.08], [2.99, 2.97, 6.75], [1.61, 9.35, 8.33], [6.26, 7.76, 9.98], [8.31, 4.35, 7.07], [3.97, 7.02, 8.44], [9.94, 0.11, 4.3], [6.53, 7.39, 3.46], [3.05, 4.19, 9.45], [1.22, 1.5, 8.11], [5.56, 5.64, 1.17], [4.08, 8.7, 4.02], [8.83, 4.9, 2.29], [1.03, 0.42, 2.3], [3.86, 7.79, 10.84], [5.07, 3.31, 0.17], [9.61, 2.0, 7.08], [0.54, 7.94, 10.71], [1.36, 5.54, 3.71], [10.67, 7.81, 3.03], [6.54, 4.9, 5.1], [7.16, 0.18, 3.89], [9.31, 2.2, 10.0], [3.65, 0.44, 3.22], [8.48, 7.57, 0.51], [3.67, 0.72, 0.5]], "Y": [[7.17, 4.12, 0.94], [1.91, 7.79, 3.57], [4.08, 1.95, 5.19], [4.81, 7.72, 1.98], [10.83, 9.57, 1.02], [10.38, 8.94, 5.3], [2.89, 8.56, 6.87], [2.56, 0.17, 9.28], [9.59, 4.23, 9.18], [10.29, 0.59, 8.71], [4.97, 5.41, 9.97], [6.13, 9.17, 5.12], [5.73, 0.67, 2.21], [7.68, 6.53, 6.63], [4.06, 4.24, 2.05], [8.07, 0.91, 5.89], [8.52, 7.48, 2.67], [7.32, 9.5, 0.11], [0.14, 5.34, 1.76], [10.87, 7.85, 8.59], [0.13, 2.1, 0.8]]}}, "density": {"method": "The volume that VASP's r²SCAN+rVV10 gave after the learned potential's quench.", "known_error": "It was 4% from the measured density (root mean square) in 45 oxide glasses and dense films.", "g_per_cm3": 4.22}, "thermal_conductivity": {"method": "Calculated by the harmonic theory of Allen and Feldman, in r²SCAN+rVV10 without spin, by our plane-wave PAW DFT code. That relaxed the cell's atoms again at its volume, to 0.003 eV/Å, and found its force constants by perturbation theory, at 500 eV and Γ. They were interpolated to 4×4×4 wavevectors, with the long-ranged forces of the Born charges. A mode's diffusivity sums its couplings to the others by the heat flux, and we gave that sum's delta function a Gaussian's standard deviation of 1.2 meV, which is four spacings of the lower half of the modes. The modes have Bose–Einstein statistics, and the structure is frozen at every temperature. Anharmonicity, the long free paths of sound waves, any electrons' heat and a film's interfaces are left out.", "known_error": "It usually reads low, and it failed its check on films. For about 55 bulk oxide glasses at room temperature, it gave a median 0.8 of the measured value, and 0.65 to 1.1 for eight in ten. About a quarter of those were measured as diffusivities, which we multiplied by our own heat capacities. For 19 oxide and nitride films the median was 0.8 too, but that range was 0.5 to 1.6, and it predicted the changes between one laboratory's films no better than assuming none. In–Zn and In–Ga–Zn oxides read 0.45 to 0.75, and no oxide of Hf or Zr could be checked. Other temperatures are nearly unchecked, and the cold values can be much lower still, as Si₃N₄'s was at 100 K.", "at_300_k_w_per_m_k": 0.938, "along_x_y_and_z_at_300_k_w_per_m_k": [0.979, 0.899, 0.936], "by_temperature_w_per_m_k": {"100 K": 0.437, "150 K": 0.63, "200 K": 0.769, "250 K": 0.867, "300 K": 0.938, "400 K": 1.03, "500 K": 1.08, "600 K": 1.11}}, "dielectric_response": {"method": "Perturbation theory in r²SCAN+rVV10 by our DFT code, on a shifted 2×2×2 mesh, with the ions' part from the harmonic modes at Γ. One soft mode can dominate that part in a cell.", "known_error": "These weren't themselves checked against measurements. In 356 oxide cells both constants were a median 2% above those of a method in VASP, whose static constant erred by about 25% against measured oxides. That one was 1.6 to 1.8 times too high for five of nine films with much La or Zr, and only 0.4 to 0.6 of the four highest measured constants, those of Nb₂O₅, SrTa₂O₆, LaLuO₃ and a bismuth borate.", "electronic_dielectric_constant": 4.08, "static_dielectric_constant": 15.4, "mean_born_charges_e": {"Al": 2.57, "N": -2.6, "O": -2.29, "Y": 3.6}}, "run_times": ["r²SCAN+rVV10 relaxation, perturbation theory with a field and Allen–Feldman sums in our DFT code (100 atoms): 322 s on 16 vCPUs (AMD EPYC)."]}